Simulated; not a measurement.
{"formula": "RbAsSe2", "space_group": "C2/c", "property": "refractive index and optical absorption", "method": {"name": "r²SCAN+rVV10 by independent particles, moved to HSE06's gap, without excitons, local fields, phonons or spin–orbit coupling", "program": "dft", "known_error": "In our tests on 54 crystals with direct gaps over 1.2 eV, it missed the refractive index measured below the gap by 3% on average, while Abbe numbers were about a quarter too high, and absorption near the edge was often only half the measured."}, "notes": ["The onsets share the error of HSE06's gap. In our tests on 150 semiconductors to which it gave 1 to 4 eV, HSE06 missed the measured gap by 0.3 eV on average, and was up to about 1 eV too narrow in ionic ones.", "Coordinates of k are in the reciprocal axes of the conventional cell.", "The remaining notes are on the crystal's structure and ground state.", "The gap in r²SCAN+rVV10 is typically 20 to 30% too narrow, by our tests."], "values": {"refractive_index_at_long_wavelengths": 2.36, "electronic_permittivity": 5.57, "refractive_index_at_589_nm": 2.63, "refractive_index_at_589_nm_by_polarisation": {"at 31° from c": 2.53, "at 43° from a": 2.62, "along b": 2.71}, "birefringence_at_long_wavelengths": 0.102, "birefringence_at_589_nm": 0.178, "abbe_number": null, "onset_of_direct_absorption_at_1_per_μm_eV": 2.53, "onset_above_band_gap_eV": 0.13, "onset_of_direct_absorption_at_10_per_μm_eV": 2.72, "direct_absorption_at_589_nm_per_μm": 0, "efficiency_of_an_ideal_solar_cell_0.5_μm_thick_by_direct_absorption_percent": 11.6}, "structure": {"cell": {"a": 23.221, "b": 9.885, "c": 9.393, "beta": 102.15}, "sites": [["Rb", "4e", 0, 0.0112, 0.25], ["Rb", "4e", 0, 0.4666, 0.25], ["Rb", "8f", 0.2001, 0.0793, 0.3315], ["As", "8f", 0.1077, 0.2983, 0.6503], ["As", "8f", 0.1523, 0.3574, 0.0479], ["Se", "8f", 0.0569, 0.2774, 0.9952], ["Se", "8f", 0.1031, 0.0803, 0.5586], ["Se", "8f", 0.1494, 0.4061, 0.4608], ["Se", "8f", 0.1958, 0.2804, 0.8469]], "relaxed_in": "r²SCAN+rVV10", "starting_structure": "a measured one from the Crystallography Open Database"}, "ground_state": {"method": "r²SCAN+rVV10", "program": "dft", "energy_above_hull_meV_per_atom": 0, "magnetic_order": "none"}, "notes_on_the_results": {"notes": ["Every transition is moved up by 0.51 eV, which makes the least direct gap 2.43 eV, as in HSE06. The band gap in HSE06 is 2.40 eV, and without phonons nothing is absorbed between the two.", "The transition across r²SCAN+rVV10's least direct gap, at the zone-boundary point k = (1, 0, 0), is forbidden or nearly so: its Kane energy 2|p|²/m is under 0.01 eV. The first transition at that point whose mean Kane energy is 1 eV or more lies 0.61 eV higher.", "Some polarisation reaches 1 per μm at 2.49 eV, and at 2.67 eV all of them do, a spread of 0.18 eV. The first polarisation lies at 41° from a and the last at 30° from c, 89° apart.", "Up to 9 eV, the mean ε₂, smoothed by 0.1 eV, has peaks of 5.2 at 3.4 eV, 5.7 at 4.7 eV, 5.5 at 6.1 eV and 5.6 at 7.0 eV.", "The mean index rises by 0.4305 from 656 to 486 nm, for an Abbe number of 3.8, which doesn't count, since the crystal absorbs at or near those wavelengths.", "Sunlight (AM1.5G) offers 7.5 mA/cm² above the band gap of 2.40 eV, of which a film 500 nm thick on a mirror, with no reflection at its front, absorbs 6.0. With only the radiative loss of a perfect absorber with that gap, a film's efficiency would be 11.6%."]}, "run_times": {"this_property": ["HSE06 single point with band energies (32 atoms, 9 k-points, bands at 8 k-points): 62 s on 32 vCPUs (Intel Xeon).", "r²SCAN+rVV10 single point with independent-particle optics (32 atoms, 24 k-points, 405 bands, k·p interpolation between the k-points): 50 s on 16 vCPUs (AMD EPYC).", "r²SCAN+rVV10 single point with independent-particle optics (32 atoms, 24 k-points, 1 k-point for the optics, 63 empty bands): 63 s on 16 vCPUs (Intel Xeon).", "Together these used 63 vCPU-minutes."]}}